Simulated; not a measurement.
{"formula": "AgInS2", "space_group": "R-3m", "property": "core-level shift in X-ray photoemission", "of": {"line": "Ag 3d", "reference": "silver, in space group 225"}, "method": {"name": "r²SCAN without spin–orbit coupling, with a core electron taken out of one atom in a supercell of 64 atoms, and the valence electrons relaxed (ΔSCF). Our own script subtracts the reference crystal's result", "program": "VASP 6.6.1, with our DFT code and pydefect 0.10.1 for a charged supercell's images", "known_error": "In our tests on 31 lines of mostly covalent crystals with a gap and no oxygen or halogen, it missed the measured shifts by 0.3 eV on average, usually too high, and by about 0.9 in diamond, AlN and ZnS, while in ionic oxides most shifts were about 1 eV too high."}, "notes": ["The hole leaves the supercell charged. The screening part includes a correction of +0.20 eV for its periodic images, with the electrons' permittivity of 9.4 to 9.5 that our DFT code gives in r²SCAN.", "Counted from the valence band's top, as the known error's measurements of such crystals are too, a shift tells as much of that top as of the atom's charge. Counted from the Fermi level, as most spectra are, the line would lie higher by up to that top's real distance from the conduction band. The top is r²SCAN's, whose error differs between kinds of state, so a small shift between two crystals with unlike tops may be the functional's.", "A positive shift is a higher binding energy than the reference's. The initial-state part is from the level's depth in the ground state, and the screening part is positive where the hole is screened less well than in the reference. Satellites, vibrations and surfaces are left out.", "The level's depth is from the crystal's own cell, and the screening part from two runs of the supercell with the same settings, with the hole and without. There the hole's atom is a species of its own, and the others may have softer PAW files.", "The reference was calculated at its measured structure.", "The remaining notes are on the crystal's structure and ground state.", "The measured crystal that matches it was made under high pressure, and may be only metastable at normal pressure.", "A real form can lie above another if it is made at high pressure or temperature. DFT can also misrank two forms, as r²SCAN puts rutile above anatase, and hcp Co above bcc.", "r²SCAN puts Cu's and Ag's filled d levels too high, so such a compound's gap is typically 0.6 to 1.1 eV too narrow, and can close."], "values": {"binding_energy_from_the_valence_band_top_eV": 367.27, "binding_energy_shift_eV": -1.03, "initial_state_part_eV": -1.86, "screening_part_eV": 0.82, "counted_from": "the valence band's top", "reference_counted_from": "the Fermi level"}, "structure": {"cell": {"a": 3.787, "c": 19.266}, "sites": [["Ag", "3a", 0, 0, 0], ["In", "3b", 0, 0, 0.5], ["S", "6c", 0, 0, 0.2442]], "relaxed_in": "r²SCAN", "starting_structure": "a calculated one from the Materials Project"}, "ground_state": {"method": "r²SCAN", "program": "our DFT code", "energy_above_hull_meV_per_atom": 44, "magnetic_order": "none"}, "notes_on_the_results": {"notes": ["The remaining notes are on the crystal's structure and ground state.", "The crystal lies 44 meV per atom above another structure of this formula, a measured one (COD 1509402) in space group I-42d."]}, "run_times": {"this_property": ["Our DFT code, r²SCAN DFPT permittivity and Born charges with their ground state (4 atoms, 500 k-points, 2,916-point k-mesh for the density and further k-points of its own for the field's response): 17 s on 16 vCPUs (AMD EPYC).", "pydefect, image-charge correction: 2 s on 4 vCPUs (AMD EPYC).", "Its runs, timed or not, include those on its reference."]}}